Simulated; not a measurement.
{"step": "AlI3* + RhCl3* → AlClI3* + RhCl2*", "face": "RhAl(110)", "about": "Part of a network of reactions for the thermal atomic layer deposition of RhAl on itself. The slab was cut from the crystal at rev-vdW-DF2's lattice (a = 2.990 Å), and is 6.4 Å thick, with its lowest 50% of atoms held and Al and Rh outermost. In rev-vdW-DF2 it had the lowest surface energy of 8 endings of 5 low-index faces that aren't polar, each in its smallest cell, at chemical potentials midway between those of the film's equilibria with its two neighbouring solids. In rev-vdW-DF2's tests of this slab with Cl, CO and an adatom, a finer k-mesh than the energies' moved an energy of adsorption by up to 0.04 eV (2.3%), a wider cell (where the site was the same) by 0.009 eV (0.5%), and more held layers by 0.06 eV (3.7%), where the percentages are of those energies' mean size.", "method": "Plane-wave PAW DFT in our DFT code. rev-vdW-DF2 made the structures and vibrations, from starts that learned potentials proposed, and r²SCAN+rVV10, optB88-vdW and RPBE are single points on those structures. optB88-vdW is close kin to rev-vdW-DF2, so their agreement shows little, and RPBE has no dispersion, so it binds large fragments too weakly. A star marks what is adsorbed. Each fragment is alone in its cell on a clean face, where a film that grows is crowded and rough. Energies are electronic, with no zero-point energy unless they say so. The slab is Al32Rh32, with its lowest 32 atoms held, in a cell of 1.01 nm² by 22.5 Å, with a dipole correction. Its k-mesh is 2×2 shifted for structures and 3×3 for energies, which are extrapolated from a Gaussian smearing of 0.2 eV. Each energy had a search for lower electronic states. rev-vdW-DF2's also tested for a magnet, and the other methods have spin only where it found one. Wavenumbers are with the slab held still, so by the reduced mass the stretch of a bond to one of its atoms is too low, by up to about half where that atom is much the lighter. Reactants and products are each at their lowest found, and apart, from runs that aren't among those timed here. For a metal complex that any cycle doses, a whole silane, H2, O2, O3 and N2O, that is only among the forms in which it lands from the gas. Atoms count as bonded within 1.22 times the sum of their covalent radii plus 0.1 Å, and hollows of different stacking aren't told apart.", "search": "The learned potential PET-MAD began 36 scans and 80 guesses with the bonds half made, and refined the lowest, which it also tried at 24 other places. Another learned potential climbed from 32 copies of the lowest tops. DFT tried 1 of the lowest paths, and a lower one may exist. Moves between sites and conformers are taken to be faster than the step. One calculator jumped between all these structures, which is the likely cause of any warning on its trajectory's energy.", "known_errors": ["Against 15 barriers of small molecules on Ru, Rh, Ir and NiAl, derived from measurements (three are those of functionals that match molecular beams, one of them RPBE), the mean absolute error was 0.41 eV (46% of the mean size) in rev-vdW-DF2, 0.50 (55%) in r²SCAN+rVV10, 0.35 (39%) in optB88-vdW and 0.16 (18%) in RPBE. On average rev-vdW-DF2 put the 7 from the gas 0.56 eV (77%) too low, the 5 splittings on the surface 0.29 eV (31%) too low and the 3 recombinations 0.28 eV (22%) too high. In rev-vdW-DF2, 29 differences between them of over 0.2 eV (0.87 on average) were 58% off, and 86% had the right sign. So rev-vdW-DF2 missed our pass mark (0.2 eV and 25%, with differences under 50% off and 85% right in sign). RPBE met it. Trends between faces are barely tested. No measured case had a halogen, a precursor or a large ligand, or was on Mo or a silicide.", "In all 26 whole reactions that were checked against tabulated enthalpies (of metal halides, carbonyls and RuO₄), all four methods put the way from the gaseous precursor to the film too far uphill, by a mean 1.6 to 1.9 eV a molecule (47% to 57% of the mean size). Their spread doesn't show this error, and how it's shared among the steps is unknown.", "A random 162 steps were searched again on PET-MAD alone, about three times as hard and from another seed. In rev-vdW-DF2 its top was over 0.1 eV lower (about 14% of a typical barrier) in 24, and that much higher in 11. Only 10 of the lower ones were converged saddles that lead to the products, and those were at most 0.5 eV lower.", "As a test of the program alone, VASP made r²SCAN+rVV10 single points on the same structures for 1099 steps of smaller fragments without spin. Its barriers differed from our DFT code's by a mean 0.004 eV (0.6% of their mean size), and by at most 0.03."], "outcome": "The top is a saddle that was converged on DFT's forces, with a negative curvature along its mode. DFT relaxations from its two sides gave the structures before and after it. Those could stop at 0.05 eV/Å, so either may be a shelf and no true minimum. The Rh–Cl distance is already 2.89 Å in the minimum before this saddle, which is past what counts as a bond. DFT also followed that first stretch, and its top lies 0.01 eV lower in rev-vdW-DF2.", "top_above_the_reactants_eV": {"rev-vdW-DF2": 0.15, "r²SCAN+rVV10": 0.28, "optB88-vdW": 0.12, "RPBE": 0.58, "range": "0.46 eV, 163% of their mean size (0.16 eV without RPBE)"}, "reaction_energy_eV": {"rev-vdW-DF2": -0.53, "r²SCAN+rVV10": -0.5, "optB88-vdW": -0.57, "RPBE": -0.79, "range": "0.29 eV, 49% of their mean size (0.07 eV without RPBE)", "signs": "agree"}, "rates": {"about": "By transition-state theory, at kT/h over the highest in free energy of the top and the two sides, with no tunnelling, diffusion or count of equivalent paths. Where two fragments meet, a constant is per site, and is to be multiplied by both coverages. The adsorbate's atoms vibrate harmonically on a rigid slab, with imaginary modes and those under 50 cm⁻¹ raised to that, which understates the entropy of what is loosely bound.", "°C": [200, 300, 400], "forward": {"rev-vdW-DF2_zero_point_change_to_the_top_eV": 0.0, "rev-vdW-DF2_prefactor_over_the_top_at_300_°C_per_s": "7.5e+11", "log10_rate_constant_per_s": {"rev-vdW-DF2": [10.2, 10.5, 10.7], "r²SCAN+rVV10": [8.9, 9.4, 9.8], "optB88-vdW": [10.6, 10.8, 10.9], "RPBE": [5.7, 6.8, 7.5], "range": [4.9, 4.0, 3.4], "range_without_RPBE": [1.7, 1.4, 1.1]}}, "backward": {"rev-vdW-DF2_zero_point_change_to_the_top_eV": -0.02, "rev-vdW-DF2_prefactor_over_the_top_at_300_°C_per_s": "1.9e+12", "log10_rate_constant_per_s": {"rev-vdW-DF2": [5.2, 6.5, 7.4], "r²SCAN+rVV10": [4.1, 5.6, 6.6], "optB88-vdW": [5.0, 6.3, 7.2], "RPBE": [-2.1, 0.5, 2.2], "range": [7.3, 6.0, 5.2], "range_without_RPBE": [1.1, 0.9, 0.8]}}}, "in_rev-vdW-DF2": {"apart": {"AlI3*": "Al to 2 Al and 1 Rh; I to 1 Rh (×3)", "RhCl3*": "Rh to 2 Al and 1 Rh; Cl to 1 Rh; Cl to 1 Al and 1 Rh (×2)", "AlClI3*": "I to 1 Rh (×2); I to 1 Al and 2 Rh", "RhCl2*": "Rh to 2 Al and 2 Rh; Cl to 1 Rh (×2)"}, "along_the_path": {"before": {"eV_against_the_top_on_the_structures_mesh": -0.02, "parting_Rh5–Cl6_Å": 2.89, "forming_Al1–Cl6_Å": 3.36, "bonded": "Al to 2 Al and 1 Rh; I to 1 Rh (×3); Rh to 2 Al and 1 Rh; Cl to 2 Al and 1 Rh; Cl to 1 Al and 1 Rh (×2)"}, "top": {"eV_against_the_top_on_the_structures_mesh": 0.0, "parting_Rh5–Cl6_Å": 2.89, "forming_Al1–Cl6_Å": 3.21, "bonded": "Al to 2 Al and 1 Rh; I to 1 Rh (×3); Rh to 2 Al and 1 Rh; Cl to 1 Al; Cl to 1 Al and 1 Rh (×2)"}, "after": {"eV_against_the_top_on_the_structures_mesh": -1.07, "parting_Rh5–Cl6_Å": 4.01, "forming_Al1–Cl6_Å": 2.14, "bonded": "Al to 1 Al and 1 Rh; I to 1 Al and 1 Rh; I to 1 Al and 2 Rh; I to 1 Rh; Rh to 1 Al and 2 Rh; Cl to 1 Al and 1 Rh; Cl to 1 Rh"}}, "at_the_top": {"bonds_to_the_slab_Å": {"Al1–Rh(s)": [2.36], "Al1–Al(s)": [3.11, 3.14], "I2–Rh(s)": [2.87], "I3–Rh(s)": [2.81], "I4–Rh(s)": [2.91], "Rh5–Al(s)": [2.5, 2.55], "Rh5–Rh(s)": [2.62], "Cl6–Al(s)": [2.42], "Cl7–Al(s)": [2.45], "Cl7–Rh(s)": [2.68], "Cl8–Rh(s)": [2.56], "Cl8–Al(s)": [2.65]}, "own_bonds_Å": {"Al1–I2": 2.71, "Al1–I3": 2.88, "Al1–I4": 2.71, "Rh5–Cl7": 2.35, "Rh5–Cl8": 2.34}, "bader_charge_e": -1.68, "bader_charges_e": {"Al1": 1.79, "I2": -0.47, "I3": -0.44, "I4": -0.48, "Rh5": -0.28, "Cl6": -0.7, "Cl7": -0.58, "Cl8": -0.52}, "work_function_eV": {"clean": 5.05, "with_it": 4.84}, "d_band_centre_of_the_bonded_atoms_when_clean_eV": -1.61, "largest_move_of_a_slab_atom_Å": 0.16, "wavenumbers_cm-1": "13i 31 38 47 52 60 67 70 72 80 93 94 103 124 145 150 164 172 177 190 252 263 297 324", "structure_Å": "Al1 0.00 0.00 2.02; I2 -1.15 -2.33 2.78; I3 -2.25 1.72 2.54; I4 2.02 1.63 2.77; Rh5 4.97 -3.40 1.90; Cl6 2.41 -2.11 2.22; Cl7 3.48 -5.21 2.10; Cl8 5.85 -1.25 2.14; Al(s) -0.48 2.21 -0.15; Al(s) -2.20 -0.19 -0.16; Rh(s) 0.36 -0.21 -0.30; Rh(s) -1.31 -2.63 -0.06; Rh(s) -3.07 2.24 -0.09; Rh(s) 2.11 2.18 -0.09; Al(s) 6.46 -2.71 0.02; Al(s) 4.77 -5.10 0.02; Rh(s) 3.78 -2.60 -0.29; Al(s) 1.26 -2.60 0.14; Rh(s) 2.09 -5.04 -0.19; Rh(s) 5.49 -0.21 -0.17"}}, "notes": ["Past the top further bonds part, to give AlClI2* + RhCl2* + I*, so the path doesn't end at the equation's products, and any backward rate follows only from detailed balance."], "run_times": ["a search for a fragment's poses with the learned potential PET-MAD (68 atoms): 393 s on 16 vCPUs (AMD EPYC).", "a search for a step's saddles with the learned potential PET-MAD (72 atoms): 1,715 s on 16 vCPUs (AMD EPYC).", "rev-vdW-DF2 search for a saddle and its ends in our DFT code, with the learned potential PET-MAD choosing the steps, 2 runs (72 atoms): 341 to 440 s each on 16 vCPUs (AMD EPYC).", "rev-vdW-DF2 relaxation of a slab in our DFT code (64 atoms): 21 s on 16 vCPUs (AMD EPYC).", "rev-vdW-DF2 single point on a slab in our DFT code, with a search for lower electronic states, 3 runs (64 to 72 atoms): 12 to 199 s each on 16 vCPUs (AMD EPYC).", "r²SCAN+rVV10 single point on a slab in our DFT code, with a search for lower electronic states, 2 runs (64 to 72 atoms): 55 to 85 s each on 16 vCPUs (AMD EPYC).", "optB88-vdW single point on a slab in our DFT code, with a search for lower electronic states, 2 runs (64 to 72 atoms): 19 to 44 s each on 16 vCPUs (AMD EPYC).", "RPBE single point on a slab in our DFT code, with a search for lower electronic states, 2 runs (64 to 72 atoms): 16 to 23 s each on 16 vCPUs (AMD EPYC).", "searches for saddles and their ends with a learned potential, and not DFT (72 atoms): 40 s on one shared H100.", "rev-vdW-DF2 force constants of an adsorbate by finite differences in our DFT code, 2 runs (72 atoms): 197 s each on 16 vCPUs (AMD EPYC)."]}